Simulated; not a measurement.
{"material": "Pnma PtSi(101) on Pm-3m ZrRu(110)", "family": "joints between two conductors", "design": {"substrate": "ZrRu", "film": "PtSi", "fit": 1}, "method": "One abrupt interface between two stoichiometric slabs in vacuum, at 0 K, with the film strained to the substrate. Indices are on the axes of each space group's standard setting. Each crystal was relaxed beforehand in r²SCAN+rVV10 in VASP. The learned potential PET-MAD ranked its faces and endings, and with D3 chose the arrangement, and but for magnetic metals and some other magnets set the film's thinning and inner displacements and each slab's far face, which DFT holds as they are. r²SCAN+rVV10 in our DFT code (PAW, 480 eV, dipole correction) relaxed up to 6 Å on each side of the interface, and the same atoms of each slab alone, for up to three pairs of endings. The values are those of the pair with the highest work of separation less the cost of its two cuts, which is the potential's less what the bare slabs gain in DFT.", "check_against_measurements": {"summary": "The works were compared with published values for 30 pairs. The 6 pairs of solid elements, whose values rest on estimated surface energies, were 0.27 J/m² off (root mean square), but the 24 of a metal on a carbide, nitride or boride, mostly measured as liquid drops and then raised by 28% (the median by which the solid metals' calculated surface energies exceed their liquids' measured surface tensions), were 1.3 J/m² too high on average, and their differences hardly beat predicting none (1.15 against 1.26 J/m²). The work functions of 41 faces, nearly all of elements, were 0.31 eV off, and 0.11 eV too low on average. Works between other compounds, and the distance, are unchecked. About a fifth of the library was added after this comparison: most of its magnets, ordered alloys and semimetals, every crystal of over 24 atoms, and those with Pr, Nd or a noble gas.", "properties": {"work of separation": {"bar": "missed, with an error in a change of 1.18 J/m², against a bar of 0.45 and 1.44 for predicting no change", "least_change_taken_as_resolved": "1.45 J/m²"}, "contact potential": {"bar": "missed, with an error in a change of 0.41 eV, against a bar of 0.30 and 0.82 for predicting no change", "least_change_taken_as_resolved": "0.45 eV"}}}, "warnings": ["Nothing tests how far the two crystals would react in time, or whether this interface could be grown. Other faces, endings or oxygen contents can give very different values."], "substrate": {"formula": "ZrRu", "space_group": "Pm-3m", "lattice_lengths_A": [3.254, 3.254, 3.254], "face": "(110)", "cells_in_the_ending": 1, "outer_planes_before_relaxing": "ZrRu, ZrRu at 2.3 Å", "on_the_relaxed_bare_face": "each element's outermost atom lies at a depth of 0.0 Å for Zr and 0.2 Å for Ru", "bare_work_function_eV": 4.29}, "film": {"formula": "PtSi", "space_group": "Pnma", "lattice_lengths_A": [5.611, 3.606, 5.932], "face": "(101)", "cells_in_the_ending": 1, "outer_planes_before_relaxing": "Pt₂Si, Si at 0.9 Å, Si at 1.7 Å, Pt₂Si at 2.5 Å", "on_the_relaxed_bare_face": "each element's outermost atom lies at a depth of 0.0 Å for Si and 0.1 Å for Pt", "note": "The lattice lengths are the unstrained crystal's, and the bare levels the strained film's.", "bare_work_function_eV": 5.13}, "fit": "3 cells of PtSi(101) on 6 of ZrRu(110), with [1-1-1] along [1-10], in 89.9 Å² and 132 atoms; the film is strained by +3.2% and −1.4% in the plane and −0.4% along its normal", "values": {"work_of_separation_J_per_m2": 3.76, "shortest_distance_across_A": 2.4, "contact_potential_eV": 0.84}, "standard_errors": {}, "definitions": {"work_of_separation_J_per_m2": "The energy to part the interface into two relaxed slabs, with the film still strained.", "shortest_distance_across_A": "The shortest distance between an atom of the substrate and one of the film.", "contact_potential_eV": "The film's work function less the substrate's, on the bare faces that join."}, "search": ["the learned potential PET-MAD, with D3's dispersion, relaxed 32 placings, and has a work of separation of 3.98 J/m² for this one", "ZrRu ends, before relaxing and in one cell of its face, in ZrRu, ZrRu at 2.3 Å", "PtSi ends, before relaxing and in one cell of its face, in Pt₂Si, Si at 0.9 Å, Si at 1.7 Å, Pt₂Si at 2.5 Å"], "other_endings": [], "bonding": "shortest distance across 2.40 Å (Si–Ru, the film's atom first); contacts within 1.17 times their covalent radii and 0.7 Å of both atoms' shortest: Si–Ru 5.6 per nm² at 2.40–2.79 Å, Pt–Ru 4.5 per nm² at 2.68–2.75 Å, Pt–Zr 13.4 per nm² at 2.69–3.31 Å, Si–Zr 8.9 per nm² at 2.71–3.19 Å", "structure": {"cell_A": [[0.0, 9.204, 0.0], [-9.762, -4.602, 0.0], [0.0, 0.0, 35.84]], "symbols": "Zr Ru Zr Ru Zr Ru Zr Ru Zr Ru Zr Ru Zr Ru Zr Ru Zr Ru Zr Ru Zr Ru Zr Ru Zr Ru Zr Ru Zr Ru Zr Ru Zr Ru Zr Ru Zr Ru Zr Ru Zr Ru Zr Ru Zr Ru Zr Ru Zr Ru Zr Ru Zr Ru Zr Ru Zr Ru Zr Ru Pt Pt Si Si Si Si Pt Pt Pt Pt Si Si Si Si Pt Pt Pt Pt Si Si Si Si Pt Pt Pt Pt Si Si Si Si Pt Pt Pt Pt Si Si Si Si Pt Pt Pt Pt Si Si Si Si Pt Pt Pt Pt Si Si Si Si Pt Pt Pt Pt Si Si Si Si Pt Pt Pt Pt Si Si Si Si Pt Pt", "substrate_atoms": 60, "positions_from_the_learned_potential_A": [[-6.5, 0.0, 6.95], [-4.87, 2.3, 7.2], [-6.5, 2.3, 9.27], [-4.88, -0.0, 9.29], [-6.51, -0.0, 11.61], [-4.88, 2.3, 11.61], [-6.49, 2.37, 13.88], [-4.88, 0.0, 13.93], [-6.58, 0.08, 16.06], [-4.88, 2.32, 16.2], [-6.5, 4.6, 6.95], [-4.87, 6.9, 7.2], [-6.5, -2.3, 9.27], [-4.88, 4.6, 9.29], [-6.51, 4.6, 11.61], [-4.88, 6.9, 11.61], [-6.51, -2.3, 13.87], [-4.88, 4.62, 13.97], [-6.66, 4.69, 16.24], [-4.91, -2.28, 16.23], [-3.25, 0.0, 6.95], [-1.62, 2.3, 7.2], [-3.25, 2.3, 9.27], [-1.63, -0.0, 9.29], [-3.25, 0.0, 11.61], [-1.63, 2.3, 11.61], [-3.23, 2.29, 13.93], [-1.63, -0.05, 13.92], [-3.22, -0.03, 16.31], [-1.66, 2.18, 16.02], [-3.25, 4.6, 6.95], [-1.62, 6.9, 7.2], [-3.25, 6.9, 9.27], [-1.63, 4.6, 9.29], [-3.25, 4.6, 11.61], [-1.63, 6.9, 11.61], [-3.24, 6.89, 13.95], [-1.63, 4.58, 13.92], [-3.19, 4.59, 16.31], [-1.62, 6.77, 16.11], [-9.76, 4.6, 6.95], [-8.13, -2.3, 7.2], [-9.76, -2.3, 9.27], [-8.14, 4.6, 9.29], [0.0, 0.0, 11.61], [-8.14, -2.3, 11.61], [-0.01, 2.26, 13.92], [-8.15, 4.63, 13.91], [-0.05, 9.18, 16.42], [-8.12, -2.2, 16.08], [-9.76, 0.0, 6.95], [-8.13, 2.3, 7.2], [-9.76, 2.3, 9.27], [-8.14, -0.0, 9.29], [0.0, 4.6, 11.61], [-8.14, 2.3, 11.61], [-0.0, 6.9, 13.92], [-8.15, 0.01, 13.87], [-9.73, -0.08, 16.3], [-8.07, 2.41, 16.05], [-4.98, 5.56, 28.82], [-4.97, 0.84, 28.77], [-2.66, 6.25, 28.89], [-4.02, 3.05, 28.27], [-6.45, 1.9, 27.35], [-4.56, 6.32, 26.68], [-5.51, 4.03, 26.44], [-2.28, 7.0, 26.4], [-6.46, 1.79, 24.92], [-3.16, 4.77, 24.86], [-4.15, 2.54, 24.74], [-2.25, 7.01, 24.04], [-4.65, 5.83, 23.27], [-6.05, 2.64, 22.56], [-3.73, -1.17, 22.48], [-3.8, 3.49, 22.43], [-4.7, 5.95, 20.82], [-4.52, 1.18, 20.94], [-2.38, 6.7, 20.71], [-3.74, 3.33, 20.03], [-6.35, 2.34, 18.04], [-4.18, 6.89, 18.49], [-5.06, 4.48, 18.45], [-1.92, 7.79, 18.58], [-8.24, -2.11, 28.82], [-8.22, 2.37, 28.77], [-5.92, -1.42, 28.89], [-7.27, 4.59, 28.27], [-9.71, 3.44, 27.35], [-7.82, -1.35, 26.68], [-8.76, -3.64, 26.44], [-5.53, -0.67, 26.4], [-9.71, 3.32, 24.92], [-6.41, -2.9, 24.86], [-7.4, 4.08, 24.74], [-5.5, -0.66, 24.04], [-7.91, -1.84, 23.27], [-9.27, 4.2, 22.59], [-6.97, 0.4, 22.43], [-6.98, 4.98, 22.41], [-7.92, -1.78, 20.87], [-7.94, 2.78, 20.93], [-5.62, -0.98, 20.59], [-6.92, 4.84, 19.97], [-9.35, 3.73, 19.18], [-7.6, -1.03, 18.37], [-8.46, -3.31, 18.55], [-5.25, 0.02, 18.41], [-1.73, 4.03, 28.82], [-1.71, -0.69, 28.77], [-9.17, 0.11, 28.89], [-0.77, 1.52, 28.27], [-3.2, 0.37, 27.35], [-1.31, 4.78, 26.68], [-2.25, 2.5, 26.44], [-8.78, 0.87, 26.4], [-3.2, 0.26, 24.92], [-9.66, -1.36, 24.86], [-0.89, 1.01, 24.74], [-8.75, 0.88, 24.04], [-1.4, 4.29, 23.27], [-2.79, 1.15, 22.62], [-0.49, 6.54, 22.48], [-0.5, 1.96, 22.44], [-1.47, 4.44, 20.9], [-1.38, -0.23, 20.98], [-8.88, 0.48, 20.71], [-0.44, 1.92, 20.03], [-2.89, 0.85, 19.09], [-1.14, 5.47, 18.54], [-1.92, 3.06, 18.54], [-8.48, 1.29, 18.54]], "relaxed_positions_A": [[-6.5, 0.0, 6.95], [-4.87, 2.3, 7.2], [-6.5, 2.3, 9.27], [-4.88, -0.0, 9.29], [-6.51, 0.0, 11.61], [-4.88, 2.3, 11.61], [-6.5, 2.36, 13.89], [-4.88, 0.0, 13.91], [-6.58, 0.08, 16.1], [-4.87, 2.32, 16.17], [-6.5, 4.6, 6.95], [-4.87, 6.9, 7.2], [-6.5, -2.3, 9.27], [-4.88, 4.6, 9.29], [-6.51, 4.6, 11.61], [-4.88, 6.9, 11.61], [-6.51, -2.29, 13.86], [-4.87, 4.62, 13.94], [-6.64, 4.72, 16.24], [-4.9, -2.28, 16.17], [-3.25, 0.0, 6.95], [-1.62, 2.3, 7.2], [-3.25, 2.3, 9.27], [-1.63, -0.0, 9.29], [-3.25, 0.0, 11.61], [-1.63, 2.3, 11.61], [-3.24, 2.28, 13.91], [-1.63, -0.03, 13.9], [-3.21, -0.02, 16.3], [-1.67, 2.17, 16.06], [-3.25, 4.6, 6.95], [-1.62, 6.9, 7.2], [-3.25, 6.9, 9.27], [-1.63, 4.6, 9.29], [-3.25, 4.6, 11.61], [-1.63, 6.9, 11.61], [-3.25, 6.89, 13.93], [-1.62, 4.58, 13.88], [-3.19, 4.58, 16.27], [-1.63, 6.74, 16.09], [-9.76, 4.6, 6.95], [-8.13, -2.3, 7.2], [-9.76, -2.3, 9.27], [-8.14, 4.6, 9.29], [0.0, 0.0, 11.61], [-8.14, -2.3, 11.61], [-0.01, 2.26, 13.92], [-8.15, 4.63, 13.89], [-0.02, 9.16, 16.42], [-8.08, -2.2, 16.07], [-9.76, 0.0, 6.95], [-8.13, 2.3, 7.2], [-9.76, 2.3, 9.27], [-8.14, -0.0, 9.29], [0.0, 4.6, 11.61], [-8.14, 2.3, 11.61], [-0.01, 6.91, 13.92], [-8.16, 0.0, 13.85], [-9.74, -0.1, 16.27], [-8.06, 2.44, 16.04], [-5.01, 5.57, 28.83], [-4.99, 0.85, 28.77], [-2.69, 6.25, 28.9], [-4.05, 3.06, 28.28], [-6.48, 1.91, 27.36], [-4.59, 6.32, 26.68], [-5.54, 4.04, 26.45], [-2.3, 7.01, 26.41], [-6.48, 1.8, 24.93], [-3.18, 4.78, 24.86], [-4.17, 2.55, 24.74], [-2.27, 7.02, 24.05], [-4.68, 5.84, 23.27], [-6.06, 2.68, 22.55], [-3.75, -1.15, 22.49], [-3.79, 3.51, 22.42], [-4.72, 5.96, 20.84], [-4.56, 1.21, 20.95], [-2.4, 6.71, 20.69], [-3.72, 3.35, 20.03], [-6.35, 2.38, 18.06], [-4.17, 6.89, 18.46], [-5.04, 4.5, 18.44], [-1.89, 7.77, 18.57], [-8.27, -2.1, 28.83], [-8.25, 2.38, 28.77], [-5.94, -1.42, 28.9], [-7.3, 4.6, 28.28], [-9.73, 3.44, 27.36], [-7.84, -1.35, 26.68], [-8.79, -3.63, 26.45], [-5.56, -0.66, 26.41], [-9.74, 3.33, 24.93], [-6.44, -2.89, 24.86], [-7.43, 4.08, 24.74], [-5.53, -0.65, 24.05], [-7.94, -1.83, 23.27], [-9.29, 4.21, 22.59], [-6.99, 0.45, 22.46], [-7.0, 4.99, 22.39], [-7.92, -1.72, 20.9], [-7.96, 2.8, 20.9], [-5.63, -0.96, 20.6], [-6.93, 4.87, 19.92], [-9.4, 3.84, 19.25], [-7.58, -0.98, 18.42], [-8.51, -3.22, 18.54], [-5.21, 0.03, 18.42], [-1.76, 4.04, 28.83], [-1.74, -0.69, 28.77], [-9.2, 0.12, 28.9], [-0.79, 1.53, 28.28], [-3.22, 0.37, 27.36], [-1.34, 4.79, 26.68], [-2.28, 2.5, 26.45], [-8.81, 0.87, 26.41], [-3.23, 0.26, 24.93], [-9.69, -1.36, 24.86], [-0.92, 1.02, 24.74], [-8.78, 0.88, 24.05], [-1.43, 4.3, 23.27], [-2.81, 1.16, 22.62], [-0.51, 6.57, 22.5], [-0.5, 1.95, 22.45], [-1.46, 4.46, 20.94], [-1.43, -0.24, 20.99], [-8.88, 0.52, 20.69], [-0.47, 1.95, 20.05], [-2.86, 0.87, 19.11], [-1.13, 5.47, 18.53], [-1.88, 3.11, 18.56], [-8.49, 1.32, 18.51]], "largest_force_eV_per_A": 0.014}, "run_times": ["structure search with the learned potential PET-MAD and D3 (132 atoms): 268 s on 16 vCPUs (AMD EPYC).", "r²SCAN+rVV10 relaxation of a slab in our DFT code, 3 runs (60 to 132 atoms): 109 to 289 s each on 16 vCPUs (AMD EPYC, Intel Xeon).", "r²SCAN+rVV10 single point of a slab in our DFT code, 3 runs (60 to 132 atoms): 80 to 296 s each on 16 vCPUs (Intel Xeon)."]}